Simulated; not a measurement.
{"formula": "C17H12N2", "space_group": "P-1", "property": "electric field gradients and quadrupole couplings", "method": {"name": "r²SCAN+rVV10", "program": "dft", "known_error": "In our tests on 74 crystals, 83 quadrupole couplings of various elements lay typically 10% from the measured ones, and within 25% four times in five, though small ones can be far off."}, "notes": ["The gradients are for atoms at rest. Vzz is the tensor's principal value of largest size. A coupling is the size of eQVzz/h, for the isotope's tabulated quadrupole moment Q (Stone, IAEA, INDC(NDS)-0833, 2021). A site's number counts its element's sites in the structure's order.", "Our tests had no ²H, and no ¹⁴N in a molecule. Where water or a CH₃, NH₃ or NH₄ group turns, a measured coupling is an average, and can be far smaller.", "The remaining notes are on the crystal's structure and ground state.", "In a crystal of molecules, the gap in r²SCAN+rVV10 was typically 35 to 45% narrower than by G₀W₀ in our tests."], "caution": "Some of these results are doubtful; see the notes after them.", "values": {"sites": {"C1": {"Vzz_1e21_V_per_m2": 0.98, "asymmetry": 0.91}, "C2": {"Vzz_1e21_V_per_m2": -3.58, "asymmetry": 0.08}, "C3": {"Vzz_1e21_V_per_m2": -0.6, "asymmetry": 0.11}, "C4": {"Vzz_1e21_V_per_m2": -1.66, "asymmetry": 0.11}, "C5": {"Vzz_1e21_V_per_m2": -1.0, "asymmetry": 1.0}, "C6": {"Vzz_1e21_V_per_m2": 3.46, "asymmetry": 0.19}, "C7": {"Vzz_1e21_V_per_m2": -0.64, "asymmetry": 0.25}, "C8": {"Vzz_1e21_V_per_m2": 2.61, "asymmetry": 0.31}, "C9": {"Vzz_1e21_V_per_m2": 3.07, "asymmetry": 0.11}, "C10": {"Vzz_1e21_V_per_m2": -3.6, "asymmetry": 0.04}, "C11": {"Vzz_1e21_V_per_m2": -1.68, "asymmetry": 0.16}, "C12": {"Vzz_1e21_V_per_m2": 3.43, "asymmetry": 0.18}, "C13": {"Vzz_1e21_V_per_m2": 0.98, "asymmetry": 0.99}, "C14": {"Vzz_1e21_V_per_m2": 2.81, "asymmetry": 0.13}, "C15": {"Vzz_1e21_V_per_m2": 2.82, "asymmetry": 0.13}, "C16": {"Vzz_1e21_V_per_m2": 2.6, "asymmetry": 0.31}, "C17": {"Vzz_1e21_V_per_m2": 3.32, "asymmetry": 0.12}, "H1": {"Vzz_1e21_V_per_m2": 2.75, "asymmetry": 0.02, "isotope": "2H", "quadrupole_coupling_size_MHz": 0.19, "highest_NQR_line_MHz": 0.144}, "H2": {"Vzz_1e21_V_per_m2": 2.73, "asymmetry": 0.01, "isotope": "2H", "quadrupole_coupling_size_MHz": 0.189, "highest_NQR_line_MHz": 0.142}, "H3": {"Vzz_1e21_V_per_m2": 2.81, "asymmetry": 0.01, "isotope": "2H", "quadrupole_coupling_size_MHz": 0.194, "highest_NQR_line_MHz": 0.146}, "H4": {"Vzz_1e21_V_per_m2": 2.75, "asymmetry": 0.01, "isotope": "2H", "quadrupole_coupling_size_MHz": 0.19, "highest_NQR_line_MHz": 0.143}, "H5": {"Vzz_1e21_V_per_m2": 2.78, "asymmetry": 0.07, "isotope": "2H", "quadrupole_coupling_size_MHz": 0.192, "highest_NQR_line_MHz": 0.148}, "H6": {"Vzz_1e21_V_per_m2": 2.83, "asymmetry": 0.07, "isotope": "2H", "quadrupole_coupling_size_MHz": 0.196, "highest_NQR_line_MHz": 0.15}, "H7": {"Vzz_1e21_V_per_m2": 2.84, "asymmetry": 0.01, "isotope": "2H", "quadrupole_coupling_size_MHz": 0.196, "highest_NQR_line_MHz": 0.148}, "H8": {"Vzz_1e21_V_per_m2": 2.78, "asymmetry": 0.01, "isotope": "2H", "quadrupole_coupling_size_MHz": 0.192, "highest_NQR_line_MHz": 0.145}, "H9": {"Vzz_1e21_V_per_m2": 2.75, "asymmetry": 0.01, "isotope": "2H", "quadrupole_coupling_size_MHz": 0.19, "highest_NQR_line_MHz": 0.143}, "H10": {"Vzz_1e21_V_per_m2": 2.79, "asymmetry": 0.07, "isotope": "2H", "quadrupole_coupling_size_MHz": 0.193, "highest_NQR_line_MHz": 0.148}, "H11": {"Vzz_1e21_V_per_m2": 2.83, "asymmetry": 0.07, "isotope": "2H", "quadrupole_coupling_size_MHz": 0.195, "highest_NQR_line_MHz": 0.15}, "H12": {"Vzz_1e21_V_per_m2": 2.79, "asymmetry": 0.02, "isotope": "2H", "quadrupole_coupling_size_MHz": 0.193, "highest_NQR_line_MHz": 0.146}, "N1": {"Vzz_1e21_V_per_m2": -8.06, "asymmetry": 0.2, "Vzz_axis": "towards a neighbouring C", "isotope": "14N", "quadrupole_coupling_size_MHz": 3.98, "highest_NQR_line_MHz": 3.18}, "N2": {"Vzz_1e21_V_per_m2": -8.03, "asymmetry": 0.19, "Vzz_axis": "towards a neighbouring C", "isotope": "14N", "quadrupole_coupling_size_MHz": 3.97, "highest_NQR_line_MHz": 3.17}}}, "structure": {"cell": {"a": 6.454, "b": 10.156, "c": 10.58, "alpha": 64.49, "beta": 83.04, "gamma": 75.68}, "sites": [["C", "2i", 0.0401, 0.3269, 0.0132], ["C", "2i", -0.0007, 0.2549, 0.4135], ["C", "2i", 0.0793, 0.1637, 0.0313], ["C", "2i", 0.1828, 0.2015, 0.4974], ["C", "2i", 0.2237, 0.1703, 0.9004], ["C", "2i", 0.2314, 0.0859, 0.1513], ["C", "2i", 0.28, 0.3279, 0.0081], ["C", "2i", 0.2739, 0.9422, 0.2513], ["C", "2i", 0.2428, 0.053, 0.5885], ["C", "2i", 0.2383, 0.4591, 0.3994], ["C", "2i", 0.3056, 0.3051, 0.4873], ["C", "2i", 0.3582, 0.1887, 0.1366], ["C", "2i", 0.3568, 0.2857, 0.8825], ["C", "2i", 0.4511, 0.8951, 0.3393], ["C", "2i", 0.4229, 0.0014, 0.6739], ["C", "2i", 0.4741, 0.852, 0.7768], ["C", "2i", 0.5138, 0.7444, 0.4336], ["H", "2i", 0.0397, 0.5939, 0.0848], ["H", "2i", 0.0459, 0.6554, 0.8983], ["H", "2i", 0.0602, 0.8833, 0.9572], ["H", "2i", 0.1241, 0.2093, 0.8095], ["H", "2i", 0.1831, 0.8613, 0.2611], ["H", "2i", 0.1485, 0.9746, 0.5975], ["H", "2i", 0.322, 0.4292, -0.0013], ["H", "2i", 0.3234, 0.0605, 0.9168], ["H", "2i", 0.3187, 0.3859, 0.785], ["H", "2i", 0.3768, 0.775, 0.7862], ["H", "2i", 0.4207, 0.6662, 0.4408], ["H", "2i", 0.4709, 0.7584, 0.1169], ["N", "2i", 0.1496, 0.6977, 0.6566], ["N", "2i", 0.1822, 0.5855, 0.3298]], "relaxed_in": "r²SCAN+rVV10", "starting_structure": "a measured one from the Crystallography Open Database"}, "ground_state": {"method": "r²SCAN+rVV10", "program": "dft", "energy_above_hull_meV_per_atom": 217, "magnetic_order": "none"}, "notes_on_the_results": {"notes": ["By Löwdin's projections, N1's p orbital along the axis of Vzz holds 1.49 electrons, and the two across it 1.11 each on average; N2's p orbital along the axis of Vzz holds 1.49 electrons, and the two across it 1.11 each on average. These counts move charge from anions to cations, so they compare only between sites with like neighbours, and to about 0.03 electron. In our tests such counts followed large changes of a gradient, but not always those of about 10%.", "Where the asymmetry is near 1, Vzz's sign and axis say little.", "The remaining notes are on the crystal's structure and ground state.", "Its volume ends 7% smaller and its cell's c ends 7% shorter than in the measured structure from which it began. The calculation leaves out thermal and zero-point expansion."]}, "run_times": {"this_property": ["r²SCAN+rVV10 single point with electric field gradients (62 atoms, 72 k-points): 23 s on 16 vCPUs (AMD EPYC).", "r²SCAN+rVV10 single point (62 atoms, 72 k-points): 53 s on 16 vCPUs (Intel Xeon).", "Together these used 20 vCPU-minutes."]}}